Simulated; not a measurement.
{"formula": "CoNi", "space_group": "R-3m", "property": "relaxed structure and formation energy", "method": {"name": "r²SCAN", "program": "dft", "known_error": "On magnetic metals in our tests, it missed measured formation enthalpies by 0.08 eV per atom and volumes by 2% on average. Its competing phases and elements may have used any of our builds. Put on one zero, their energies agreed within 0.13 meV per atom in nine of ten, but about one magnetic run in fifty ended in another state."}, "notes": ["A learned potential took the relaxation's first steps, and DFT finished it. No distortion of lower symmetry was looked for, except any that an order of spins or orbitals brings, so the crystal may be unstable against one.", "The hull is built from a list of measured and predicted phases of these elements, in the same method. Most of those were relaxed by a learned potential and then loosely by DFT, which in a few left the potential's cell as it was.", "In our tests the cohesive energies of 22 transition metals missed by 0.4 eV per atom on average, and a compound carries its elements' errors in proportion.", "The states at the Fermi level are averaged over about 0.1 eV.", "The formation energy is relative to ferromagnetic fcc Co (lower in r²SCAN than its usual form) and ferromagnetic fcc Ni.", "The relaxed crystal is itself among the listed phases, one from the Materials Project.", "r²SCAN puts the magnetic metals Cr, Fe and Co too low in energy beside many of their compounds, so one that has been made can seem unstable, most of all where that element is among its competing phases. In our tests, the formation energies of CoSb, Co₂P, Zr₂Co, HfCo₂, FeGe, FeSi and Cr₃Si lay about 0.1 to 0.2 eV per atom above measured ones, but those of Pt's alloys with Cr or Fe (CrPt₃, FePt, FePt₃ and Fe₃Pt) lay about as far below.", "r²SCAN can give a metal moments that are too large, or that the real one lacks, and can choose the wrong order."], "values": {"formation_energy_eV_per_atom": 0.016, "energy_above_hull_meV_per_atom": 40, "cohesive_energy_eV_per_atom": 4.67, "band_gap_eV": 0.0, "states_at_fermi_level_per_eV_per_atom": 1.0, "unenhanced_sommerfeld_coefficient_mJ_per_K2_per_mol_of_atoms": 2.37, "density_g_per_cm3": 9.22, "volume_Å3_per_atom": 10.6, "magnetic_order": "ferromagnetic", "kind_of_order_is_decided_in_this_method": true, "net_moment_μB_per_formula_unit": 2.54, "dimensions_of_bonding": 3, "is_polar": false, "nearest_neighbours_Å": {"Co–Co": 2.45, "Ni–Ni": 2.45}, "neighbours": {"Co": "6 Co at 2.45 Å and 6 Ni at 2.48 Å [cuboctahedron]", "Ni": "6 Ni at 2.45 Å and 6 Co at 2.48 Å [cuboctahedron]"}, "lowest_mixture_of_other_formulas": [{"formula": "Co3Ni", "space_group": "P6_3/mmc", "share_of_atoms": 0.609, "formation_energy_eV_per_atom": -0.021, "structure_is_from": "the Materials Project"}, {"formula": "CoNi8", "space_group": "I4/mmm", "share_of_atoms": 0.391, "formation_energy_eV_per_atom": -0.007, "structure_is_from": "Alexandria"}], "energy_above_that_mixture_meV_per_atom": 31}, "measured": ["Measured on Co0.5Ni0.5 (alloy, Fm-3m): saturation moment per atom 1.14 μB.", "Measured on NiCo (Fm-3m): saturation moment per atom 1.2 μB (extrapolated to 0 K and infinite field, magnetic induction).", "Measured on Co0.5Ni0.5 (alloy, fcc, Fm-3m): saturation moment per atom 1.173 μB (298 K)."], "structure": {"cell": {"a": 2.452, "c": 12.21}, "sites": [["Co", "3a", 0, 0, 0], ["Ni", "3b", 0, 0, 0.5]], "relaxed_in": "r²SCAN", "before_relaxation": {"source": "a calculated one from the Materials Project", "space_group": "R-3m", "cell": {"a": 2.453, "c": 12.198}, "sites": [["Co", "3a", 0, 0, 0], ["Ni", "3b", 0, 0, 0.5]]}}, "notes_on_the_results": {"notes": ["The crystal lies 40 meV per atom above another structure of this formula, one from our own calculations in space group Pmma. That structure has a formation energy of −0.024 eV per atom and 10.6 Å³ per atom, and is listed with 4 atoms in its primitive cell. On its own mesh of k-points, that structure's gap is zero in r²SCAN."]}, "run_times": {"relaxation_and_ground_state": ["r²SCAN single point, 7 runs: from 3 s (2 atoms, 500 k-points, spin-polarised) to 84 s (4 atoms, 1,568 k-points, spin-polarised, light settings) on 4 vCPUs, summing to 2.1 min.", "r²SCAN single point, 5 runs (8 atoms, spin-polarised): from 8 s (784 k-points, light settings) to 40 s (1,000 k-points) on 16 vCPUs, summing to 1.7 min.", "r²SCAN relaxation, 2 runs (spin-polarised): 15 s (2 atoms, 4,000 k-points, 5 steps) and 28 s (4 atoms, 1,024 k-points, 7 steps) on 4 vCPUs (Intel Xeon).", "r²SCAN relaxation, 4 runs (spin-polarised): from 9 s (4 atoms, 864 k-points, 6 steps) to 33 s (4 atoms, 5,488 k-points, 9 steps) on 16 vCPUs, summing to 96 s.", "r²SCAN single point, 2 runs (spin-polarised, light settings): 9 s (2 atoms, 2,916 k-points) and 3.4 min (4 atoms, 1,458 k-points) on 4 vCPUs.", "r²SCAN single point with band energies (2 atoms, 10,976 k-points, bands at 968 k-points, spin-polarised): 30 s on 4 vCPUs (Intel Xeon 6975P-C).", "Together these used 80 vCPU-minutes."]}}